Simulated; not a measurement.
{"formula": "Sc3Ni8Pt", "space_group": "R3m", "property": "electric field gradients and quadrupole couplings", "method": {"name": "r²SCAN", "program": "our DFT code", "known_error": "These runs use our DFT code's usual PAW data, as the ground state did."}, "notes": ["The gradients are for atoms at rest. Vzz is the tensor's principal value of largest size. A coupling is the size of eQVzz/h, for the isotope's tabulated quadrupole moment Q (Stone, IAEA, INDC(NDS)-0833, 2021). A site's number counts its element's sites in the structure's order.", "Spin–orbit coupling is left out, which can move the gradients at and beside Pt. In our tests it moved some heavy elements' by next to nothing, and Bi's in Bi₂Se₃ by over half.", "We haven't compared a gradient at Pt with measurement, so the known error doesn't cover it.", "The gradients are those of the magnetic state, whose order, uneven filling of the orbitals or slight distortion can give a site a gradient or an asymmetry that the structure's symmetry forbids. Where it makes a site's atoms differ, the largest is given. An NQR line leaves out the hyperfine field of that order, which would split it."], "caution": "The crystal's structure or ground state is in some doubt; see the notes after the results.", "values": {"sites": {"Sc1": {"Vzz_1e21_V_per_m2": 1.98, "asymmetry": 0.0, "isotope": "45Sc", "quadrupole_coupling_size_MHz": 10.5, "highest_NQR_line_MHz": 2.26}, "Sc2": {"Vzz_1e21_V_per_m2": -0.25, "asymmetry": 0.0, "isotope": "45Sc", "quadrupole_coupling_size_MHz": 1.3, "highest_NQR_line_MHz": 0.279}, "Sc3": {"Vzz_1e21_V_per_m2": -0.39, "asymmetry": 0.0, "isotope": "45Sc", "quadrupole_coupling_size_MHz": 2.08, "highest_NQR_line_MHz": 0.445}, "Ni1": {"Vzz_1e21_V_per_m2": 1.53, "asymmetry": 0.0, "isotope": "61Ni", "quadrupole_coupling_size_MHz": 5.98, "highest_NQR_line_MHz": 2.99}, "Ni2": {"Vzz_1e21_V_per_m2": -3.24, "asymmetry": 0.0, "isotope": "61Ni", "quadrupole_coupling_size_MHz": 12.7, "highest_NQR_line_MHz": 6.35}, "Ni3": {"Vzz_1e21_V_per_m2": 3.25, "asymmetry": 0.57, "isotope": "61Ni", "quadrupole_coupling_size_MHz": 12.7, "highest_NQR_line_MHz": 6.69}, "Ni4": {"Vzz_1e21_V_per_m2": 2.25, "asymmetry": 0.35, "isotope": "61Ni", "quadrupole_coupling_size_MHz": 8.82, "highest_NQR_line_MHz": 4.5}, "Pt": {"Vzz_1e21_V_per_m2": 1.08, "asymmetry": 0.0, "Vzz_axis": "along c (towards a neighbouring Sc)"}}}, "structure": {"cell": {"a": 4.788, "c": 23.593}, "sites": [["Sc", "3a", 0, 0, 0], ["Sc", "3a", 0, 0, 0.1315], ["Sc", "3a", 0, 0, 0.5172], ["Ni", "3a", 0, 0, 0.3199], ["Ni", "3a", 0, 0, 0.8197], ["Ni", "9b", 0.1672, 0.8328, 0.4033], ["Ni", "9b", 0.1683, 0.8317, 0.9025], ["Pt", "3a", 0, 0, 0.636]], "relaxed_in": "r²SCAN", "starting_structure": "a calculated one from the Alexandria database"}, "ground_state": {"method": "r²SCAN", "program": "our DFT code", "energy_above_hull_meV_per_atom": 3, "magnetic_order": "ferromagnetic", "kind_of_order_is_decided_in_this_method": false}, "notes_on_the_results": {"notes": ["By Löwdin's projections in our DFT code, Pt's d orbitals hold 9.10 electrons, and dxy + dx²−y² − (dxz + dyz)/2 − dz² is +0.02, with z along the axis of Vzz. These counts move charge from anions to cations, so they compare only between sites with like neighbours, and to about 0.03 electron. A positive imbalance makes Vzz more positive, but uneven p orbitals, which aren't counted, often outweigh it.", "The gradient at Pt is what is left of large parts that cancel.", "The gradient at Ni1, Ni2, Ni3 and Ni4 is less sure than the known error says. In our repeats of gradients over 0.3 × 10²¹ V/m² that passed our other checks, our DFT code's and VASP's sizes differed by over a quarter at 17 of 48 sites of Ni, against 4% of the sites of most other elements.", "At Sc1, Sc2, Sc3, Ni1, Ni2, Ni3 and Ni4, a coarser mesh of k-points may change the gradient by up to a quarter, or by 0.04 × 10²¹ V/m² where it is small.", "The remaining notes are on the crystal's structure and ground state.", "The magnetic order is undecided, since the lowest states are too close to rank with confidence. DFT often gives a metal weak moments that the real one lacks, so this one's may not be real."]}, "run_times": {"this_property": ["Our DFT code, r²SCAN single point with electric field gradients (12 atoms, 1,323 k-points, spin-polarised): 1.7 min on 16 vCPUs (Intel Xeon).", "Our DFT code, r²SCAN single point with electric field gradients on a coarser k-mesh as a check (12 atoms, 784 k-points, spin-polarised): 3.7 min on 4 vCPUs (Intel Xeon).", "Our DFT code, r²SCAN single point (12 atoms, 784 k-points, spin-polarised): 74 s on 16 vCPUs (AMD EPYC).", "Together these used 62 vCPU-minutes."]}}